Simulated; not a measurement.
{"title": "H(g) + H* → H₂(g), at a surface C atom on H-covered diamond(111)", "sort": "abstraction by a radical", "process": "epitaxy on diamond from the vapour, or its doping, pretreatment or contamination", "equation": "H(g) + H* → H₂(g)", "surface": "H-covered diamond(111): unreconstructed. Each dangling bond bears H. The site is a surface C atom. In the equation, * marks a group on the surface.", "molecules": ["atomic hydrogen"], "series": [{"series": "abstraction by a radical, as the crystal changes (reaction: H(g) + H* → H₂(g); face: (111); cover of the other sites: H)", "what_changes": "the crystal", "here": "diamond, at a surface C atom"}, {"series": "abstraction by a radical, as the face changes (reaction: H(g) + H* → H₂(g); crystal: diamond; cover of the other sites: H; at a surface C atom)", "what_changes": "the face", "here": "(111)"}, {"series": "abstraction by a radical, as the reaction changes (crystal: diamond; face: (111); cover of the other sites: H; at a surface C atom)", "what_changes": "the reaction", "here": "H(g) + H* → H₂(g)"}], "method": {"slab": "The slab has 6 atomic layers, and was built at the bulk's r²SCAN+rVV10 lattice constants. Its lowest two layers are held, as is the underside's ending of H. The top's reconstruction and cover were chosen, and weren't tested against others. For this record DFT relaxed all but the 48 held atoms of the slab's 128 (C₉₆H₃₂), in a periodic cell of 10.06 by 10.06 Å at 120° (0.88 nm²) that is 22.5 Å high.", "dft": "Plane-wave PAW DFT in our DFT code, with a cutoff of 510 eV (around which the plane waves fade out), a 2×2 mesh of k-points shifted from Γ by 0.5 and 0.5 of a step, Gaussian smearing of 0.02 eV and a dipole correction. Each gas is one molecule in a box, at the same cutoff. Structures were converged on r²SCAN+rVV10's own forces, to 0.03 eV/Å unless a doubt says otherwise, by our optimiser, in which a learned potential only chooses the next point. Each energy is then a single point with a search for lower electronic states, magnetic ones included. The values in HSE06-D3(BJ), rev-vdW-DF2 and RPBE are such single points on r²SCAN+rVV10's structures, and not those methods' own minima or saddles. RPBE has no dispersion term, so can put a state that dispersion binds, as it does a large adsorbed molecule, far too high.", "search": "Paths were searched with the potential PET-MAD (PET-MAD-S 1.6, learned from r²SCAN without spin), with D3(BJ) added. From 1 choice of reacting atoms it relaxed 80 poses with the bonds half made, tried to climb from 1 of them to saddles, and drove the bonds from 10 other starts, and found 10 paths, repeats included. One of the lowest paths was then tried in DFT. Each saddle has a negative curvature in DFT, and was followed down on both sides. A lower path, or another reaction altogether, may exist. Any barrier between the gas and the path's start wasn't searched for in DFT.", "clusters": "A value “on a cluster” is the slab's in HSE06-D3(BJ), plus the named method's less HSE06-D3(BJ)'s on C4H11, which is cut from each structure around the reacting atoms, with H on its 9 cut bonds. A gas is its own cluster. Those runs are our DFT code's, all-electron and scalar-relativistic, with the functionals in x2c-TZVPPall with added diffuse functions, and with no counterpoise correction. CCSD(T) is on restricted Hartree–Fock orbitals, with a frozen core and frozen natural orbitals, in x2c-TZVPPall, and MP2 adds the step to x2c-QZVPPall with diffuse functions, without extrapolating. Whatever the cluster leaves out, such as most of a molecule's binding by dispersion, stays the hybrid's. As a test of the cut, the change from r²SCAN+rVV10 to HSE06-D3(BJ) in the reaction energy differs by 0.00 eV between cluster and slab, or 1% of that value.", "zero_point_terms": "They are harmonic, from the vibrations of 6 atoms at and around the reacting bonds, with all the others held. Each is for r²SCAN+rVV10's own states, and needn't suit a method whose value is between others.", "warnings": "The optimiser's points go through the program's interface for dynamics, which can warn of a trajectory's energy whenever the search jumps to an unrelated structure. A real change of electronic state at a given structure shows against its single point, and is then listed as a doubt."}, "known_errors": ["This sort of step missed our check against measurements. Against 3 measured activation energies for an H atom to take hydrogen from silicon or diamond, with zero-point terms added and the lowest of our mechanisms for each, r²SCAN+rVV10 was off by 0.15 eV on average (131% of their mean size), and too low in each. Most of that error is diamond's, as silicon has almost no barrier.", "In 94 random steps of this kind, a second search with two to four times the tries found a path more than 0.1 eV lower, or one with no barrier, in 6, where barriers averaged 1.0 eV. Six slower ones hadn't ended, and neither search can find a mechanism that wasn't among its routes.", "On our structures, mostly of non-metals, VASP's single points repeated 133 of r²SCAN+rVV10's barriers to 0.008 eV on average (1% of their mean size), and 159 reaction energies to 0.012 eV (1%). A finer k-mesh moved such values by under 0.01 eV on average (under 1%), and by 0.17 eV at most.", "Energies are electronic ones, extrapolated to no smearing, with no zero-point, thermal or entropy terms and no spin–orbit coupling. They hold for this slab and coverage, and the slab's size wasn't varied for this case."], "reacting_bonds": {"site_and_mechanism": "the radical bonds to the H atom", "bonds_to_form": ["H129–H127"], "bonds_to_break": ["C6–H127"]}, "outcome": "One saddle was found on the path.", "values": [{"quantity": "barrier", "definition": "The energy of the saddle less that of the path's start. That minimum lies above the reactants apart in CCSD(T) on a cluster and ωB97M-V on a cluster, so there the rise from the gas is larger.", "eV": {"r²SCAN+rVV10": 0.08, "CCSD(T) on a cluster": 0.25, "HSE06-D3(BJ)": 0.13, "rev-vdW-DF2": 0.02, "RPBE": 0.03, "ωB97M-V on a cluster": 0.19}, "agreement": "The slab's 3 methods with dispersion span 0.11 eV.", "zero_point_term_to_add_eV": {"r²SCAN+rVV10": -0.07}}, {"quantity": "saddle's energy from the gas", "definition": "The energy of the saddle less that of the reactants apart. It's negative where the saddle lies below the gas's level.", "eV": {"r²SCAN+rVV10": -0.05, "CCSD(T) on a cluster": 0.31, "HSE06-D3(BJ)": 0.14, "rev-vdW-DF2": -0.12, "RPBE": 0.09, "ωB97M-V on a cluster": 0.28}, "agreement": "The slab's 3 methods with dispersion disagree on the sign, and span 0.26 eV. RPBE, without dispersion, has the opposite sign to r²SCAN+rVV10. CCSD(T) on a cluster has the opposite sign to r²SCAN+rVV10. ωB97M-V on a cluster has the opposite sign to r²SCAN+rVV10.", "zero_point_term_to_add_eV": {"r²SCAN+rVV10": -0.06}}, {"quantity": "reverse barrier", "definition": "The energy of the saddle less that of the path's end.", "eV": {"r²SCAN+rVV10": 0.29, "CCSD(T) on a cluster": 0.44, "HSE06-D3(BJ)": 0.29, "rev-vdW-DF2": 0.26, "RPBE": 0.42, "ωB97M-V on a cluster": 0.4}, "agreement": "The slab's 3 methods with dispersion span 0.03 eV, or 10% of r²SCAN+rVV10's value.", "zero_point_term_to_add_eV": {"r²SCAN+rVV10": -0.06}}, {"quantity": "largest rise", "definition": "Each method's own largest rise from one state to a later one, between the reactants and the products, among the states that it calculated. In r²SCAN+rVV10 it's from the path's start to the saddle.", "eV": {"r²SCAN+rVV10": 0.08, "CCSD(T) on a cluster": 0.31, "HSE06-D3(BJ)": 0.14, "rev-vdW-DF2": 0.07, "RPBE": 0.09, "ωB97M-V on a cluster": 0.28}, "agreement": "The slab's 3 methods with dispersion span 0.07 eV.", "zero_point_term_to_add_eV": {"r²SCAN+rVV10": -0.07}}, {"quantity": "adsorption energy", "definition": "The energy of the path's start less that of the reactants apart. It's negative where the gas binds, before it reacts. Only places near the reacting sites were searched.", "eV": {"r²SCAN+rVV10": -0.12, "CCSD(T) on a cluster": 0.06, "HSE06-D3(BJ)": 0.01, "rev-vdW-DF2": -0.14, "RPBE": 0.07, "ωB97M-V on a cluster": 0.09}, "agreement": "The slab's 3 methods with dispersion lie on both sides of zero, and span 0.15 eV, or 125% of r²SCAN+rVV10's value. RPBE, without dispersion, has the opposite sign to r²SCAN+rVV10. CCSD(T) on a cluster has the opposite sign to r²SCAN+rVV10. ωB97M-V on a cluster has the opposite sign to r²SCAN+rVV10.", "zero_point_term_to_add_eV": {"r²SCAN+rVV10": 0.01}}, {"quantity": "reaction energy", "definition": "The energy of the products apart less that of the reactants apart. It's negative where the step releases energy. The surface after was relaxed from this path's end, and may not be in its lowest form.", "eV": {"r²SCAN+rVV10": -0.27, "CCSD(T) on a cluster": -0.07, "HSE06-D3(BJ)": -0.07, "rev-vdW-DF2": -0.31, "RPBE": -0.36, "ωB97M-V on a cluster": -0.05}, "agreement": "The slab's 3 methods with dispersion agree on the sign, and span 0.24 eV, or 89% of r²SCAN+rVV10's value. RPBE, without dispersion, has the same sign as r²SCAN+rVV10.", "zero_point_term_to_add_eV": {"r²SCAN+rVV10": -0.07}}, {"quantity": "reaction energy before anything leaves", "definition": "The energy of the path's end less that of the reactants apart.", "eV": {"r²SCAN+rVV10": -0.34, "CCSD(T) on a cluster": -0.13, "HSE06-D3(BJ)": -0.15, "rev-vdW-DF2": -0.38, "RPBE": -0.33, "ωB97M-V on a cluster": -0.12}, "agreement": "The slab's 3 methods with dispersion agree on the sign, and span 0.23 eV, or 68% of r²SCAN+rVV10's value. RPBE, without dispersion, has the same sign as r²SCAN+rVV10.", "zero_point_term_to_add_eV": {"r²SCAN+rVV10": 0.0}}, {"quantity": "desorption energy of what leaves", "definition": "The energy of the products apart less that of the path's end. It includes the surface's relaxation afterwards, and no barrier to it was searched for.", "eV": {"r²SCAN+rVV10": 0.07, "CCSD(T) on a cluster": 0.06, "HSE06-D3(BJ)": 0.08, "rev-vdW-DF2": 0.07, "RPBE": -0.03, "ωB97M-V on a cluster": 0.07}, "agreement": "The slab's 3 methods with dispersion agree on the sign, and span 0.01 eV.", "zero_point_term_to_add_eV": {"r²SCAN+rVV10": -0.07}}], "rate_constants": {"about": "log₁₀ of rates in s⁻¹ over one saddle at one site, by harmonic transition-state theory. Each takes its method's energies, and r²SCAN+rVV10's quantum vibrations of the atoms that the zero-point terms cover, with those under 50 cm⁻¹ raised to that. The spread is that of the methods with dispersion. It isn't the whole error, since tunnelling, other paths, anharmonic motion and the other atoms' entropy are left out. None is given where a barrier is too low for the theory, or from a molecule that the method binds by under 3kT. They haven't been checked against measurements, and aren't rates of growth or etching.", "tables": [{"of": "From the gas over the saddle. It's for a free site and an ideal gas at 1 Torr, and holds while adsorbed molecules mostly desorb again. None is given where they would mostly fill the site.", "rates": [{"celsius": 700, "log10_per_second": {"r²SCAN+rVV10": null, "CCSD(T) on a cluster": 4.2, "HSE06-D3(BJ)": 5.1, "rev-vdW-DF2": null, "RPBE": 5.3, "ωB97M-V on a cluster": 4.3}}, {"celsius": 900, "log10_per_second": {"r²SCAN+rVV10": null, "CCSD(T) on a cluster": 4.4, "HSE06-D3(BJ)": 5.2, "rev-vdW-DF2": null, "RPBE": 5.4, "ωB97M-V on a cluster": 4.6}}, {"celsius": 1100, "log10_per_second": {"r²SCAN+rVV10": null, "CCSD(T) on a cluster": 4.6, "HSE06-D3(BJ)": 5.3, "rev-vdW-DF2": null, "RPBE": 5.4, "ωB97M-V on a cluster": 4.7}}]}]}, "notes": ["In the potential, 10 of the 10 paths that were found reached the product with no saddle."], "states": {"about": "All of these are r²SCAN+rVV10's, unless a key names another method. An atom's number is its place in the cell, and a bonded neighbour is any atom within about 1.3 times the sum of the covalent radii, which at a saddle can be a mere contact. Energies count from the surface before the step, with any arriving gas far away. An imaginary wavenumber is from DFT's curvature along a direction that the optimiser's model gave, so its size is a lower limit. Stiff vibrations are the harmonic ones above 1300 cm⁻¹, of the atoms around the reacting bonds alone. Atoms' moments are Hirshfeld's. A slab's gap and edges are those of the whole thin slab at its k-points, surface states and underside included, so they aren't the material's own. Those points omit Γ, so they can overstate even the slab's gap, and serve only to compare states. Where a molecule has no bound empty level, its LUMO is a state of its box. The dipole is the whole cell's, and is positive where its positive end is on top.", "in_order": [{"state": "the surface before the step", "is": "a minimum", "lengths_Å": {"C6–H127": 1.1}, "stiff_vibrations_per_cm": [1315, 1317, 2924], "bonded_neighbours_Å": {"C6": "H127 1.10, C18 1.53, C23 1.53, C22 1.53", "H127": "C6 1.10"}, "bader_charges_e": {"C6": 0.02, "H127": -0.04}, "gap_eV": {"r²SCAN+rVV10": 3.37, "HSE06-D3(BJ)": 3.78}, "band_edges_from_the_vacuum_eV": {"r²SCAN+rVV10": {"highest_filled": -3.98, "lowest_empty": -0.61}, "HSE06-D3(BJ)": {"highest_filled": -4.41, "lowest_empty": -0.63}}, "dipole_e_Å": -0.06}, {"state": "the arriving gas", "is": "an atom of H", "bonded_neighbours_Å": {"H129": "none"}, "bader_charges_e": {"H129": 0.0}, "moments_muB": {"molecule": 1.0, "H129": 1.0}}, {"state": "the path's start", "is": "a minimum", "energy_eV": -0.12, "lengths_Å": {"H129–H127": 1.55, "C6–H127": 1.13}, "stiff_vibrations_per_cm": [2537], "bonded_neighbours_Å": {"C6": "H127 1.13, C23 1.53, C18 1.53, C22 1.53", "H127": "C6 1.13", "H129": "none"}, "bader_charges_e": {"C6": -0.01, "H127": 0.0, "H129": -0.07}, "moments_muB": {"cell": 1.0, "H129": 0.75}, "gap_eV": {"r²SCAN+rVV10": 1.19, "HSE06-D3(BJ)": 2.11}, "dipole_e_Å": -0.18}, {"state": "the saddle", "is": "a saddle", "energy_eV": -0.05, "lengths_Å": {"H129–H127": 0.96, "C6–H127": 1.35}, "angles_deg": {"C6–H127–H129": 180}, "imaginary_wavenumber_per_cm": 972, "stiff_vibrations_per_cm": [1514], "bonded_neighbours_Å": {"C6": "H127 1.35, C23 1.51, C18 1.51, C22 1.51", "H127": "H129 0.96, C6 1.35", "H129": "H127 0.96"}, "bader_charges_e": {"C6": -0.09, "H127": 0.08, "H129": -0.14}, "moments_muB": {"cell": 1.0, "H129": 0.38, "C6": 0.31}, "gap_eV": {"r²SCAN+rVV10": 1.81, "HSE06-D3(BJ)": 2.58}, "dipole_e_Å": -0.25}, {"state": "the path's end", "is": "a minimum", "energy_eV": -0.34, "lengths_Å": {"H129–H127": 0.75, "C6–H127": 2.64}, "stiff_vibrations_per_cm": [4294], "bonded_neighbours_Å": {"C6": "C23 1.50, C18 1.50, C22 1.50", "H127": "H129 0.75", "H129": "H127 0.75"}, "bader_charges_e": {"C6": -0.09, "H127": 0.01, "H129": -0.03}, "moments_muB": {"cell": 1.0, "C6": 0.57}, "gap_eV": {"r²SCAN+rVV10": 2.26, "HSE06-D3(BJ)": 2.98}, "dipole_e_Å": -0.13}, {"state": "the surface after the step", "is": "a minimum", "bonded_neighbours_Å": {"C6": "C23 1.50, C18 1.50, C22 1.50"}, "bader_charges_e": {"C6": -0.1}, "moments_muB": {"cell": 1.0, "C6": 0.59}, "gap_eV": {"r²SCAN+rVV10": 2.29, "HSE06-D3(BJ)": 3.02}, "band_edges_from_the_vacuum_eV": {"r²SCAN+rVV10": {"highest_filled": -4.1, "lowest_empty": -1.81}, "HSE06-D3(BJ)": {"highest_filled": -4.49, "lowest_empty": -1.48}}, "dipole_e_Å": -0.12}, {"state": "the leaving gas", "is": "a molecule of H₂", "lengths_Å": {"H129–H127": 0.74}, "stiff_vibrations_per_cm": [4433], "bonded_neighbours_Å": {"H127": "H129 0.74", "H129": "H127 0.74"}, "bader_charges_e": {"H127": 0.0, "H129": 0.0}, "homo_lumo_gap_eV": {"r²SCAN+rVV10": 10.91, "HSE06-D3(BJ)": 11.49}}]}, "structures": {"about": "Positions in Å of the reacting groups and the atoms that hold them, with the vacuum along +z. The slab is periodic in its plane, so two bonded atoms may be printed a cell apart. The minima and saddles are r²SCAN+rVV10's.", "the path's start": "C6 2.52 2.90 11.67; C18 2.52 1.45 11.19; C22 1.26 3.63 11.19; C23 3.77 3.63 11.19; H127 2.52 2.90 12.80; H129 2.53 2.89 14.34", "the saddle": "C6 2.52 2.90 11.62; C18 2.52 1.45 11.20; C22 1.26 3.63 11.20; C23 3.77 3.63 11.20; H127 2.52 2.90 12.97; H129 2.52 2.91 13.93", "the path's end": "C6 2.52 2.90 11.58; C18 2.52 1.46 11.21; C22 1.26 3.63 11.21; C23 3.77 3.63 11.21; H127 2.52 2.90 14.22; H129 2.52 2.90 14.97"}, "run_times": ["relaxations with the learned potential PET-MAD and D3(BJ) (128 atoms): 24 s on 8 vCPUs (AMD EPYC).", "search for the step's paths with the learned potential PET-MAD and D3(BJ) (129 atoms): 219 s on 16 vCPUs (AMD EPYC).", "r²SCAN+rVV10 relaxation in our DFT code, with the learned potential PET-MAD choosing the steps, 2 runs (127 to 128 atoms): 32 to 84 s each on 16 vCPUs (AMD EPYC).", "r²SCAN+rVV10 single point in our DFT code, with a search for lower electronic states, 5 runs (127 to 129 atoms): 52 to 110 s each on 16 vCPUs (AMD EPYC).", "r²SCAN+rVV10 relaxation of a molecule in our DFT code, with the learned potential PET-MAD choosing the steps, 2 runs (1 to 2 atoms): 13 to 35 s each on 8 vCPUs (AMD EPYC).", "r²SCAN+rVV10 single point of a molecule in our DFT code, with a search for lower electronic states, 2 runs (1 to 2 atoms): 16 to 34 s each on 8 vCPUs (AMD EPYC).", "r²SCAN+rVV10 search for saddles and their ends in our DFT code, with the learned potential PET-MAD choosing the steps (129 atoms): 827 s on 16 vCPUs (AMD EPYC).", "rev-vdW-DF2 single point of a molecule in our DFT code, with a search for lower electronic states, 2 runs (1 to 2 atoms): 9 to 10 s each on 8 vCPUs (AMD EPYC).", "RPBE single point of a molecule in our DFT code, with a search for lower electronic states, 2 runs (1 to 2 atoms): 6 to 7 s each on 8 vCPUs (AMD EPYC).", "HSE06-D3(BJ) single point of a molecule in our DFT code, with a search for lower electronic states, 2 runs (1 to 2 atoms): 8 to 10 s each on 8 vCPUs (AMD EPYC).", "rev-vdW-DF2 single point in our DFT code, with a search for lower electronic states (128 atoms): 34 s on 16 vCPUs (AMD EPYC).", "RPBE single point in our DFT code, with a search for lower electronic states (128 atoms): 23 s on 16 vCPUs (AMD EPYC).", "HSE06-D3(BJ) single point in our DFT code, with a search for lower electronic states (128 atoms): 16 s on one H200.", "rev-vdW-DF2 single points on 4 structures in our DFT code, with a search for lower electronic states (129 atoms): 188 s on 16 vCPUs (AMD EPYC).", "RPBE single points on 4 structures in our DFT code, with a search for lower electronic states (129 atoms): 145 s on 16 vCPUs (AMD EPYC).", "HSE06-D3(BJ) single points on 4 structures in our DFT code, with a search for lower electronic states (129 atoms): 57 s on one H200.", "r²SCAN+rVV10 force constants by finite differences in our DFT code, 5 runs (127 to 129 atoms): 142 to 871 s each on 16 vCPUs (AMD EPYC, Intel Xeon).", "r²SCAN+rVV10 force constants by finite differences in our DFT code, 2 runs (1 to 2 atoms): 20 to 24 s each on 8 vCPUs (AMD EPYC).", "single points of a molecule or a capped cluster in HSE06-D3(BJ), ωB97M-V, r²SCAN+rVV10, in a triple-zeta basis, in our DFT code, 7 runs (1 to 15 atoms): 3 to 20 s each on 8 vCPUs (AMD EPYC, Intel Xeon).", "CCSD(T) of a molecule or a capped cluster in a triple-zeta basis, with MP2 in a quadruple-zeta one, in our DFT code, 7 runs (1 to 15 atoms): 2 to 256 s each on 8 vCPUs (AMD EPYC, Intel Xeon)."]}